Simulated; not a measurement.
{"material": "Zn0.67Mg0.33O with Li on 8.33% of the cation sites and compensating vacancies on 4.17% of the O sites, stress-free", "series": ["Zn0.67Mg0.33O with 2n Li on cation sites and n anion vacancies, in a cell of 48 formula units, stress-free: the number n changes"], "method": "Plane-wave PAW DFT in our DFT code, with static nuclei, in a neutral periodic cell of 48 formula units, Zn28Mg16Li4O46. Structures were searched with the learned potential PET-MAD, which also proposed the steps, and relaxed on r²SCAN+rVV10's forces at the k-point (¼, ¼, ¼). Values in r²SCAN, PBEsol and LDA are each relaxed again in that functional, on its own lattice, and HSE06's are single points on the r²SCAN+rVV10 structures. Energies, gaps and charges are taken on four k-points that include Γ, after a search for lower electronic states, which also tries spin in the main method, and in the others if the gap is narrow. A gap is between the last filled and the first empty level there, a defect's included. The smooth cutoff is centred at 570 eV, or 510 eV in HSE06. The cell's size and c/a are free, and it keeps its hexagonal or cubic shape. The cations are in one fixed quasi-random arrangement. Coordinations are Hoppe's effective ones, with their weighted bond lengths. PET-MAD tried each compensating vacancy or guest anion on each site in turn, separately in each stress-free phase. The layered structure is the wurtzite's own cell, relaxed with each column's mean buckling held at zero, so it needn't be a minimum. Rock salt and zinc blende have a quasi-random arrangement of their own. Two cells' levels are lined up by the mean electrostatic potential at their O atoms. There is no vibrational, surface or interface energy.", "known_errors": ["The checks against measurements give mean differences, for r²SCAN+rVV10 unless another method is named. Our marks were set beforehand. A value's is in brackets, and changes between compositions or stresses have to be within 50% of their size, with 80% going the right way.", "The lattice constant a, against AlScN and GaScN films: 0.8% off on 13 values (mark 1%); the changes are 31% off; 9 of 9 go the right way. This met our marks.", "The ratio c/a, against AlScN, AlBN, GaScN and ZnMgO films: 0.9% off on 20 values (mark 1.5%); the changes are 33% off; 12 of 12 go the right way. This met our marks.", "The HSE06 gap, against AlScN, AlBN, AlYN and ZnMgO films: 12% off on 13 values (mark 10%); the changes are 39% off; 7 of 8 go the right way. This missed our marks.", "The dopant's share past which rock salt is lower than wurtzite, against where it first appears in films: 33% off on 4 values (mark 25%). This missed our marks. It's 49% against 35 to 40% in AlScN, 37% against 58% in ZnMgO, and 19% against 30% in AlCrN.", "Other dopants weren't checked, nor the effects of vacancies or strain.", "VASP's r²SCAN+rVV10 differs by 1% on 7 energies (of 339 meV per formula unit on average).", "In undoped crystals, on 33 energies (of 350 meV per formula unit on average), the differences from the RPA are 3% for r²SCAN+rVV10, 5% for r²SCAN, 9% for PBEsol, 6% for LDA and 4% for HSE06.", "A doped cell's stress-free phases are searched twice, the second time harder. So a lower form may remain.", "Another quasi-random arrangement of the dopants changed 36 energies between phases by 5% on average, and 27 meV per formula unit at most."], "energy_over_the_wurtzite_phase_meV_per_formula_unit": {"layered hexagonal (held flat)": {"r²SCAN+rVV10": 23.8, "r²SCAN": 35.4, "PBEsol": 37.7, "LDA": 29.9, "HSE06": 49.7, "methods_agree_on_the_sign": "yes"}, "rock salt": {"r²SCAN+rVV10": -35.4, "r²SCAN": 10.5, "PBEsol": 15.0, "LDA": -11.2, "HSE06": 64.6, "methods_agree_on_the_sign": "no"}, "zinc blende": {"r²SCAN+rVV10": 36.1, "r²SCAN": 35.8, "PBEsol": 31.2, "LDA": 32.7, "HSE06": 39.9, "methods_agree_on_the_sign": "yes"}}, "lowest_of_these": {"r²SCAN+rVV10": "rock salt", "r²SCAN": "wurtzite", "PBEsol": "wurtzite", "LDA": "rock salt", "HSE06": "wurtzite"}, "changes": {"from": "ZnO with Mg on 33.3% of the cation sites, stress-free", "the layered hexagonal (held flat) phase's energy over the wurtzite phase's, in meV per formula unit": {"r²SCAN+rVV10": -18.4, "r²SCAN": -18.3, "PBEsol": -17.6, "LDA": -20.0, "HSE06": -17.7, "methods_agree_on_the_sign": "yes"}, "the rock salt phase's energy over the wurtzite phase's, in meV per formula unit": {"r²SCAN+rVV10": -50.9, "r²SCAN": -54.5, "PBEsol": -57.9, "LDA": -62.0, "HSE06": -52.0, "methods_agree_on_the_sign": "yes"}, "the zinc blende phase's energy over the wurtzite phase's, in meV per formula unit": {"r²SCAN+rVV10": 7.7, "r²SCAN": 7.0, "PBEsol": 6.6, "LDA": 8.9, "HSE06": 6.3, "methods_agree_on_the_sign": "yes"}, "the wurtzite phase's gap, in eV": {"r²SCAN+rVV10": -0.07, "r²SCAN": -0.04, "PBEsol": 0.04, "LDA": 0.0, "HSE06": -0.08, "methods_agree_on_the_sign": "no"}, "the wurtzite phase's last filled and first empty levels, in eV": {"HSE06": [-0.12, -0.2]}}, "phases": {"wurtzite": {"search": "PET-MAD relaxed 171 starts, of which 168 kept this phase, and r²SCAN+rVV10 refined 13.", "r²SCAN+rVV10": {"a_A": 3.251, "c_A": 5.142, "c_over_a": 1.582, "mean_u": 0.3891, "least_and_most_buckling_of_a_column_A": [0.1, 0.67], "volume_per_cation_site_A3": 23.54, "by_element": {"Zn": {"coordination": 3.9, "bond_A": 1.963, "bader_charge_e": 1.27}, "Mg": {"coordination": 3.9, "bond_A": 1.958, "bader_charge_e": 1.73}, "Li": {"coordination": 3.0, "bond_A": 1.891, "bader_charge_e": 0.89}, "O": {"coordination": 4.0, "bond_A": 1.958, "bader_charge_e": -1.45}}}, "r²SCAN": {"a_A": 3.26, "c_A": 5.16}, "PBEsol": {"a_A": 3.258, "c_A": 5.167}, "LDA": {"a_A": 3.217, "c_A": 5.102}, "gap_eV": {"r²SCAN+rVV10": 1.96, "r²SCAN": 2.03, "PBEsol": 1.52, "LDA": 1.59, "HSE06": 3.26}, "lowest_sites_found": [{"what": "anion vacancy", "bonded_sites": ["Li", "Li", "Zn", "Zn"], "nearest_dopant_A": 2.0, "nearest_vacancy_A": 3.2}, {"what": "anion vacancy", "bonded_sites": ["Li", "Li", "Mg", "Zn"], "nearest_dopant_A": 2.0, "nearest_vacancy_A": 3.2}]}, "layered hexagonal (held flat)": {"r²SCAN+rVV10": {"a_A": 3.45, "c_A": 4.305, "c_over_a": 1.248, "mean_u": 0.5, "least_and_most_buckling_of_a_column_A": [0.0, 0.0], "volume_per_cation_site_A3": 22.2, "by_element": {"Zn": {"coordination": 4.6, "bond_A": 2.031, "bader_charge_e": 1.29}, "Mg": {"coordination": 4.6, "bond_A": 2.017, "bader_charge_e": 1.74}, "Li": {"coordination": 3.3, "bond_A": 1.947, "bader_charge_e": 0.89}, "O": {"coordination": 4.6, "bond_A": 2.02, "bader_charge_e": -1.47}}}, "r²SCAN": {"a_A": 3.459, "c_A": 4.321}, "PBEsol": {"a_A": 3.457, "c_A": 4.331}, "LDA": {"a_A": 3.416, "c_A": 4.269}, "gap_eV": {"r²SCAN+rVV10": 1.51, "r²SCAN": 1.61, "PBEsol": 1.12, "LDA": 1.15, "HSE06": 2.7}, "last_filled_and_first_empty_levels'_shifts_from_the_wurtzite_phase_eV": {"HSE06": [0.37, -0.18]}}, "rock salt": {"search": "PET-MAD relaxed 171 starts, of which 171 kept this phase, and r²SCAN+rVV10 refined 18.", "r²SCAN+rVV10": {"a_A": 4.226, "volume_per_cation_site_A3": 18.87, "by_element": {"Zn": {"coordination": 5.5, "bond_A": 2.095, "bader_charge_e": 1.3}, "Mg": {"coordination": 5.9, "bond_A": 2.101, "bader_charge_e": 1.75}, "Li": {"coordination": 5.2, "bond_A": 2.105, "bader_charge_e": 0.9}, "O": {"coordination": 5.8, "bond_A": 2.098, "bader_charge_e": -1.48}}}, "r²SCAN": {"a_A": 4.239}, "PBEsol": {"a_A": 4.24}, "LDA": {"a_A": 4.187}, "gap_eV": {"r²SCAN+rVV10": 1.61, "r²SCAN": 1.68, "PBEsol": 1.22, "LDA": 1.31, "HSE06": 2.69}, "last_filled_and_first_empty_levels'_shifts_from_the_wurtzite_phase_eV": {"HSE06": [0.45, -0.12]}, "lowest_sites_found": [{"what": "anion vacancy", "bonded_sites": ["Li", "Zn", "Zn", "Zn", "Zn", "Zn"], "nearest_dopant_A": 2.1, "nearest_vacancy_A": 3.0}, {"what": "anion vacancy", "bonded_sites": ["Li", "Zn", "Zn", "Zn", "Zn", "Zn"], "nearest_dopant_A": 2.1, "nearest_vacancy_A": 3.0}]}, "zinc blende": {"search": "PET-MAD relaxed 171 starts, of which 171 kept this phase, and r²SCAN+rVV10 refined 12.", "r²SCAN+rVV10": {"a_A": 4.549, "volume_per_cation_site_A3": 23.53, "by_element": {"Zn": {"coordination": 3.8, "bond_A": 1.956, "bader_charge_e": 1.25}, "Mg": {"coordination": 4.0, "bond_A": 1.96, "bader_charge_e": 1.73}, "Li": {"coordination": 3.2, "bond_A": 1.903, "bader_charge_e": 0.89}, "O": {"coordination": 4.0, "bond_A": 1.955, "bader_charge_e": -1.44}}}, "r²SCAN": {"a_A": 4.562}, "PBEsol": {"a_A": 4.562}, "LDA": {"a_A": 4.504}, "gap_eV": {"r²SCAN+rVV10": 1.77, "r²SCAN": 1.84, "PBEsol": 1.36, "LDA": 1.43, "HSE06": 3.03}, "last_filled_and_first_empty_levels'_shifts_from_the_wurtzite_phase_eV": {"HSE06": [0.09, -0.14]}, "lowest_sites_found": [{"what": "anion vacancy", "bonded_sites": ["Li", "Zn", "Zn", "Zn"], "nearest_dopant_A": 2.0, "nearest_vacancy_A": 5.6}, {"what": "anion vacancy", "bonded_sites": ["Li", "Li", "Zn", "Zn"], "nearest_dopant_A": 2.0, "nearest_vacancy_A": 5.6}]}}, "r²SCAN+rVV10_structure_of_the_wurtzite_phase": {"cell_A": [[9.754, 0.0, 0.0], [0.0, 11.263, 0.0], [0.0, 0.0, 10.284]], "fractional_positions": {"Zn": "0.0013 0.9954 0.0000; 0.1711 0.2513 0.9974; 0.0051 0.1629 0.2523; 0.0008 0.9982 0.5006; 0.1672 0.2519 0.5090; 0.0032 0.1704 0.7479; 0.1647 0.9113 0.2520; 0.0014 0.5044 0.4384; 0.0003 0.7072 0.7612; 0.1714 0.9228 0.7493; 0.3351 0.1641 0.2539; 0.5020 0.4174 0.2477; 0.5005 0.2520 0.5029; 0.3370 0.4976 0.9974; 0.4982 0.7484 0.0008; 0.5003 0.9128 0.2502; 0.4976 0.7483 0.5011; 0.4978 0.9137 0.7513; 0.8332 0.2103 0.0142; 0.6612 0.1618 0.2533; 0.6640 0.9973 0.5022; 0.8347 0.2402 0.5009; 0.6688 0.1705 0.7488; 0.8324 0.9122 0.2511; 0.6588 0.5057 0.4993; 0.8294 0.7494 0.4986; 0.6641 0.6629 0.7572; 0.8302 0.9228 0.7501", "Mg": "0.1739 0.4080 0.2493; 0.0301 0.5210 0.0310; 0.1694 0.7553 0.0058; 0.1658 0.7499 0.4989; 0.3314 0.0022 0.0030; 0.4997 0.2535 0.0007; 0.3336 0.0006 0.4982; 0.3359 0.1676 0.7497; 0.5053 0.4209 0.7517; 0.3311 0.6656 0.2512; 0.3317 0.4986 0.5066; 0.3343 0.6627 0.7524; 0.6625 0.9941 0.9980; 0.8241 0.4122 0.2550; 0.8296 0.7506 0.0046; 0.6684 0.6657 0.2456", "Li": "0.2000 0.4031 0.7674; 0.9961 0.6809 0.2577; 0.8167 0.4076 0.6703; 0.6287 0.5167 0.0137", "O": "0.9989 0.9986 0.1921; 0.1689 0.2446 0.1907; 0.0037 0.1655 0.4429; 0.1686 0.4150 0.4406; 0.0005 0.9997 0.6938; 0.1697 0.2505 0.6975; 0.0026 0.1651 0.9427; 0.1590 0.4191 0.9496; 0.9984 0.4920 0.2127; 0.1659 0.7473 0.1935; 0.9981 0.6698 0.4515; 0.1676 0.9164 0.4447; 0.1711 0.7521 0.6926; 0.0000 0.6693 0.9436; 0.1680 0.9175 0.9415; 0.3325 0.9980 0.1945; 0.4997 0.2486 0.1922; 0.3337 0.1676 0.4459; 0.4973 0.4168 0.4418; 0.3360 0.0023 0.6897; 0.5018 0.2527 0.6952; 0.3362 0.1662 0.9414; 0.4992 0.4154 0.9411; 0.3320 0.4990 0.1923; 0.4982 0.7471 0.1937; 0.3304 0.6642 0.4439; 0.4986 0.9157 0.4428; 0.3366 0.4998 0.6949; 0.4989 0.7488 0.6936; 0.3286 0.6668 0.9439; 0.4946 0.9164 0.9438; 0.6660 0.9986 0.1893; 0.8328 0.2470 0.1951; 0.6651 0.1648 0.4437; 0.8320 0.4138 0.4530; 0.6631 0.0017 0.6951; 0.8359 0.2483 0.6924; 0.6637 0.1633 0.9440; 0.6680 0.4984 0.1927; 0.8318 0.7503 0.1921; 0.6643 0.6689 0.4379; 0.8322 0.9180 0.4446; 0.6698 0.5027 0.6896; 0.8291 0.7527 0.6939; 0.6661 0.6684 0.9466; 0.8326 0.9166 0.9423"}}, "run_times": ["one phase's search with PET-MAD, and its r²SCAN+rVV10 relaxations in our DFT code, 6 runs (94 atoms): 380 to 1,418 s each on 8 vCPUs (AMD EPYC, AMD EPYC 9755).", "one route's r²SCAN+rVV10 relaxations and elastic bands in our DFT code, with starts and steps from PET-MAD (94 atoms): 708 s on 8 vCPUs (AMD EPYC 9755).", "r²SCAN+rVV10 single points in our DFT code, with a search for lower electronic states and Bader charges (94 atoms): 591 s on 8 vCPUs (AMD EPYC 9755).", "the phases, bands and saddle relaxed again in r²SCAN, in our DFT code, with steps from PET-MAD (94 atoms): 650 s on 8 vCPUs (AMD EPYC 9755).", "r²SCAN single points in our DFT code, with a search for lower electronic states (94 atoms): 139 s on 8 vCPUs (AMD EPYC 9755).", "the phases, bands and saddle relaxed again in PBEsol, in our DFT code, with steps from PET-MAD (94 atoms): 606 s on 8 vCPUs (AMD EPYC 9755).", "PBEsol single points in our DFT code, with a search for lower electronic states (94 atoms): 109 s on 8 vCPUs (AMD EPYC 9755).", "the phases, bands and saddle relaxed again in LDA, in our DFT code, with steps from PET-MAD (94 atoms): 541 s on 8 vCPUs (AMD EPYC 9755).", "LDA single points in our DFT code, with a search for lower electronic states (94 atoms): 114 s on 8 vCPUs (AMD EPYC 9755).", "HSE06 single points in our DFT code, with a search for lower electronic states (94 atoms): 41 s on one H100."]}